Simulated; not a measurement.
{"formula": "HfPt", "space_group": "Cmcm", "property": "surface energy and work function", "of": {"face": "(0 0 1)", "termination": "HfPt, with HfPt at 2.14 Å beneath it as cut"}, "method": {"name": "r²SCAN on a slab", "program": "dft", "known_error": "In our r²SCAN tests, work functions were 0.2 eV too low on average and up to 0.7 (37 faces of 16 crystals), and five elements' mean surface energies within 21% of measurement; compounds' are untested."}, "notes": ["The surface stress is rough: in our test on one face of a metal, it went from 0.8 to 1.9 N/m with the mesh and the thickness.", "The cut breaks 22.9 Hf–Pt (2.77 Å), 11.5 Hf–Hf (3.52 Å) and 5.7 Pt–Pt (2.87 Å) bonds per nm², for the two new faces together.", "The slab is bare and stoichiometric. A learned potential (PET-OMat) chose its cut and starting positions, from which r²SCAN relaxed it. A reconstruction may have been missed, and no other thickness was tried.", "The values leave out spin–orbit coupling."], "structure": {"cell": {"a": 3.381, "b": 10.321, "c": 4.277}, "sites": [["Hf", "4c", 0, 0.1421, 0.25], ["Pt", "4c", 0, 0.4074, 0.25]], "relaxed_in": "r²SCAN", "starting_structure": "a calculated one from the Materials Project", "slab": {"atoms": 16, "thickness_A": 17.1, "surface_cell": {"a": 3.38, "b": 5.43, "gamma": 108.1}}}, "values": {"surface_energy_J_per_m2": 2.18, "work_function_eV": 4.12, "tensile_surface_stress_averaged_over_directions_N_per_m": 1.8, "outer_atoms_move_out_from_slab_middle_A": {"Hf": -0.13, "Pt": -0.07}}, "ground_state": {"method": "r²SCAN", "program": "dft", "energy_above_hull_meV_per_atom": 0, "magnetic_order": "none"}, "run_times": {"this_property": ["The learned potential PET-OMat, first guess at the structure, which DFT may not use (4 atoms): 10 s on 4 vCPUs (AMD EPYC).", "The learned potential PET-OMat, screening and relaxations of candidate slabs, 4 runs (at most 112 atoms): from 20 s (1 face) to 2.1 min (12 faces) on 16 vCPUs, summing to 3.2 min.", "r²SCAN relaxation in a fixed cell, 3 runs (cell with vacuum): from 37 s (12 atoms, 99 k-points, 4 steps) to 2.5 min (20 atoms, 66 k-points, 5 steps) on 4 vCPUs, summing to 3.8 min.", "r²SCAN relaxation in a fixed cell (16 atoms, 121 k-points, cell with vacuum, 4 steps): 28 s on 16 vCPUs (AMD EPYC).", "r²SCAN single point, 6 runs: from 41 s (4 atoms, 16×16×16 k-mesh) to 5.8 min (20 atoms, 128 k-points, cell with vacuum) on 4 vCPUs, summing to 13 min.", "r²SCAN single point (16 atoms, 256 k-points, cell with vacuum): 36 s on 16 vCPUs (AMD EPYC).", "Together these used 2.3 vCPU-hours.", "These runs were for 4 cuts of its faces together."]}}